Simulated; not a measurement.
{"step": "Ru(C2H5)Cp(CO)2* + H* → RuCp(CO)2* + C2H6*", "abbreviations": {"Cp": "cyclopentadienyl, C5H5"}, "face": "Ru(10-15)", "about": "Part of a network of reactions for the thermal atomic layer deposition of Ru on itself. The slab was cut from the crystal at rev-vdW-DF2's lattice (a = 2.711, c = 4.276 Å), and is 7.2 Å thick, with its lowest 50% of atoms held. It has narrow (0001) terraces, between steps of both close-packed sorts. In rev-vdW-DF2's tests of this slab with Cl, CO and an adatom, a finer k-mesh than the energies' moved an energy of adsorption by up to 0.01 eV (0.6%), a wider cell (where the site was the same) by 0.01 eV (0.6%), and more held layers by 0.13 eV (7.0%), where the percentages are of those energies' mean size.", "method": "Plane-wave PAW DFT in our DFT code. rev-vdW-DF2 made the structures and vibrations, from starts that learned potentials proposed, and r²SCAN+rVV10, optB88-vdW and RPBE are single points on those structures. optB88-vdW is close kin to rev-vdW-DF2, so their agreement shows little, and RPBE has no dispersion, so it binds large fragments too weakly. A star marks what is adsorbed. Each fragment is alone in its cell on a clean face, where a film that grows is crowded and rough. Energies are electronic, with no zero-point energy unless they say so. The slab is Ru100, with its lowest 50 atoms held, in a cell of 1.69 nm² by 27.5 Å, with a dipole correction. Its k-mesh is 2×2 shifted for structures and 2×2 shifted for energies, which are extrapolated from a Gaussian smearing of 0.2 eV. Each energy had a search for lower electronic states. rev-vdW-DF2's also tested for a magnet, and the other methods have spin only where it found one. Wavenumbers are with the slab held still, so by the reduced mass the stretch of a bond to one of its atoms is too low, by up to about half where that atom is much the lighter. Reactants and products are each at their lowest found, and apart, from runs that aren't among those timed here. For a metal complex that any cycle doses, a whole silane, H2, O2, O3 and N2O, that is only among the forms in which it lands from the gas. Atoms count as bonded within 1.22 times the sum of their covalent radii plus 0.1 Å, and hollows of different stacking aren't told apart.", "search": "The learned potential PET-MAD began 18 scans and 40 guesses with the bonds half made, and refined the lowest, which it also tried at 24 other places. Another learned potential climbed from 32 copies of the lowest tops. DFT tried 4 of the lowest paths, and a lower one may exist. Moves between sites and conformers are taken to be faster than the step. One calculator jumped between all these structures, which is the likely cause of any warning on its trajectory's energy.", "known_errors": ["Against 15 barriers of small molecules on Ru, Rh, Ir and NiAl, derived from measurements (three are those of functionals that match molecular beams, one of them RPBE), the mean absolute error was 0.41 eV (46% of the mean size) in rev-vdW-DF2, 0.50 (55%) in r²SCAN+rVV10, 0.35 (39%) in optB88-vdW and 0.16 (18%) in RPBE. On average rev-vdW-DF2 put the 7 from the gas 0.56 eV (77%) too low, the 5 splittings on the surface 0.29 eV (31%) too low and the 3 recombinations 0.28 eV (22%) too high. In rev-vdW-DF2, 29 differences between them of over 0.2 eV (0.87 on average) were 58% off, and 86% had the right sign. So rev-vdW-DF2 missed our pass mark (0.2 eV and 25%, with differences under 50% off and 85% right in sign). RPBE met it. Trends between faces are barely tested. No measured case had a halogen, a precursor or a large ligand, or was on Mo or a silicide.", "In all 26 whole reactions that were checked against tabulated enthalpies (of metal halides, carbonyls and RuO₄), all four methods put the way from the gaseous precursor to the film too far uphill, by a mean 1.6 to 1.9 eV a molecule (47% to 57% of the mean size). Their spread doesn't show this error, and how it's shared among the steps is unknown.", "A random 162 steps were searched again on PET-MAD alone, about three times as hard and from another seed. In rev-vdW-DF2 its top was over 0.1 eV lower (about 14% of a typical barrier) in 24, and that much higher in 11. Only 10 of the lower ones were converged saddles that lead to the products, and those were at most 0.5 eV lower.", "As a test of the program alone, VASP made r²SCAN+rVV10 single points on the same structures for 1099 steps of smaller fragments without spin. Its barriers differed from our DFT code's by a mean 0.004 eV (0.6% of their mean size), and by at most 0.03."], "outcome": "The top is a saddle that was converged on DFT's forces, with a negative curvature along its mode. DFT relaxations from its two sides gave the structures before and after it. Those could stop at 0.05 eV/Å, so either may be a shelf and no true minimum.", "reaction_energy_eV": {"r²SCAN+rVV10": -1.37, "optB88-vdW": -1.37, "RPBE": -1.81, "signs": "agree"}, "in_rev-vdW-DF2": {"apart": {"Ru(C2H5)Cp(CO)2*": "Ru to 4 Ru; C to 1 Ru (×4); O to 1 Ru (×2); C to 3 Ru", "H*": "H to 2 Ru", "RuCp(CO)2*": "Ru to 5 Ru; C to 1 Ru (×7)", "C2H6*": "no bond to the slab"}, "along_the_path": {"before": {"eV_against_the_top_on_the_structures_mesh": 0.0, "parting_Ru1–C2_Å": 2.22, "forming_C2–H23_Å": 1.94, "bonded": "Ru to 1 Ru; C to 2 Ru (×2); O to 1 Ru (×2)"}, "top": {"eV_against_the_top_on_the_structures_mesh": 0.0, "parting_Ru1–C2_Å": 2.25, "forming_C2–H23_Å": 1.76, "bonded": "Ru to 1 Ru; C to 2 Ru (×2); O to 1 Ru (×2)"}, "after": {"eV_against_the_top_on_the_structures_mesh": -2.5, "parting_Ru1–C2_Å": 4.55, "forming_C2–H23_Å": 1.12, "bonded": "Ru to 3 Ru; C to 3 Ru (×2); O to 1 Ru (×2)"}}, "at_the_top": {"bonds_to_the_slab_Å": {"Ru1–Ru(s)": [2.75], "C19–Ru(s)": [2.04, 2.39], "O20–Ru(s)": [2.12], "C21–Ru(s)": [2.08, 2.09], "O22–Ru(s)": [2.21]}, "own_bonds_Å": {"Ru1–C2": 2.25, "C2–C5": 1.52, "Ru1–C9": 2.32, "Ru1–C11": 2.26, "C9–C11": 1.42, "Ru1–C13": 2.25, "C11–C13": 1.44, "Ru1–C15": 2.29, "C13–C15": 1.42, "Ru1–C17": 2.32, "C9–C17": 1.43, "C15–C17": 1.43, "Ru1–C19": 1.98, "C19–O20": 1.24, "Ru1–C21": 2.04, "C21–O22": 1.24, "Ru1–H23": 1.58}, "bader_charge_e": -0.64, "bader_charges_e": {"Ru1": 0.73, "C2": -0.1, "C5": 0.04, "C9": -0.09, "C11": -0.1, "C13": -0.1, "C15": -0.09, "C17": -0.12, "C19": 0.52, "O20": -1.1, "C21": 0.43, "O22": -1.06}, "work_function_eV": {"clean": 4.87, "with_it": 4.11}, "d_band_centre_of_the_bonded_atoms_when_clean_eV": -1.36, "largest_move_of_a_slab_atom_Å": 0.22, "wavenumbers_cm-1": "264i 28 37 49 62 68 99 100 116 134 157 161 254 278 291 306 318 340 349 376 406 423 440 452 499 575 582 630 670 732 797 814 817 820 841 901 908 951 965 985 995 1012 1034 1046 1105 1170 1230 1238 1336 1344 1363 1399 1412 1423 1440 1446 1452 1483 2197 2926 2975 2990 2996 3015 3044 3131 3134 3144 3154"}}, "notes": ["Whatever has over nine atoms other than H is in a wider cell than the rest. Each energy is taken against its own cell's clean slab."], "doubts": ["Some of these results are doubtful; see the notes after them."], "notes_on_the_results": {"doubts": ["RuCp(CO)2* has a ring that lies on the slab, and holds its Ru by only one carbon, so it's well on the way to splitting."]}, "run_times": ["a search for a fragment's poses with the learned potential PET-MAD (122 atoms): 2,779 s on 16 vCPUs (AMD EPYC).", "a search for a step's saddles with the learned potential PET-MAD (123 atoms): 3,011 s on 16 vCPUs (AMD EPYC).", "rev-vdW-DF2 search for a saddle and its ends in our DFT code, with the learned potential PET-MAD choosing the steps, 2 runs (123 atoms): 2,637 to 8,624 s each on 16 vCPUs (Intel Xeon).", "rev-vdW-DF2 relaxation of a slab in our DFT code (100 atoms): 60 s on 16 vCPUs (AMD EPYC).", "rev-vdW-DF2 single point on a slab in our DFT code, with a search for lower electronic states, 3 runs (100 to 123 atoms): 54 to 1,241 s each on 16 vCPUs (AMD EPYC, Intel Xeon).", "r²SCAN+rVV10 single point on a slab in our DFT code, with a search for lower electronic states, 2 runs (100 to 123 atoms): 431 to 730 s each on 16 vCPUs (AMD EPYC, Intel Xeon).", "optB88-vdW single point on a slab in our DFT code, with a search for lower electronic states, 2 runs (100 to 123 atoms): 97 to 132 s each on 16 vCPUs (AMD EPYC, Intel Xeon).", "RPBE single point on a slab in our DFT code, with a search for lower electronic states, 2 runs (100 to 123 atoms): 89 to 94 s each on 16 vCPUs (Intel Xeon).", "searches for saddles and their ends with a learned potential, and not DFT (123 atoms): 33 s on one shared H100.", "rev-vdW-DF2 force constants of an adsorbate by finite differences in our DFT code, 4 runs (123 atoms): 1,222 to 5,590 s each on 16 vCPUs (AMD EPYC, Intel Xeon)."]}